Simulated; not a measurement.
{"material": "an amorphous solid of 80.5% In₂O₃, 16.5% SnO₂, 3.1% ZnO by moles", "nominal_atomic_percent": {"In": 35.14, "O": 60.58, "Sn": 3.6, "Zn": 0.67}, "how_its_cells_were_made": "The learned potential PET-MAD-S 1.6 cooled 6 melts of about 101 atoms (starting temperature 3200 to 3500 K) at 70 to 670 K/ps, with its pressure corrected to DFT's, to 45% of their starting temperature, and then to 300 K in a few ps. VASP, in r²SCAN+rVV10 without spin, then relaxed each glass's atoms and volume at 0 K. Springs kept the hot anions from pairing. So fast a quench leaves more disorder than a real glass has, and the composition may really crystallise or unmix.", "cell": "Number 4 of 6. One cell's values scatter about the glass's.", "atoms_in_the_cell": {"In": 36, "O": 61, "Sn": 3, "Zn": 1}, "structure": {"method": "A learned potential's quench, last relaxed in r²SCAN+rVV10 by our DFT code.", "cubic_cell_side_angstrom": 10.992, "positions_angstrom": {"In": [[3.51, 3.66, 1.14], [2.08, 1.22, 4.58], [6.39, 5.56, 1.55], [0.31, 10.0, 7.76], [5.55, 0.15, 10.64], [7.8, 9.99, 1.9], [0.24, 6.98, 5.61], [3.23, 0.55, 7.59], [9.32, 9.74, 4.89], [8.65, 1.07, 10.08], [4.75, 2.98, 4.27], [0.87, 1.9, 9.75], [1.77, 6.67, 1.25], [2.99, 3.95, 7.07], [4.6, 8.61, 1.86], [6.48, 4.48, 9.66], [7.82, 1.58, 4.84], [1.45, 9.5, 2.91], [3.65, 6.21, 9.67], [10.3, 9.32, 10.66], [6.38, 9.89, 7.55], [6.02, 5.19, 6.35], [6.55, 2.4, 1.84], [2.94, 0.89, 1.65], [10.84, 2.05, 6.37], [3.61, 7.83, 6.91], [10.06, 1.47, 2.14], [3.57, 6.31, 4.05], [7.34, 8.17, 10.17], [9.57, 4.34, 0.83], [4.98, 10.81, 4.75], [6.11, 2.15, 7.46], [6.62, 7.76, 4.45], [8.88, 4.56, 4.21], [10.94, 6.48, 9.36], [8.41, 7.34, 7.28]], "O": [[7.39, 3.87, 0.49], [1.32, 0.29, 6.4], [7.74, 2.69, 8.76], [2.96, 2.53, 3.08], [3.94, 4.6, 5.29], [5.05, 6.98, 5.64], [10.35, 8.67, 6.47], [8.36, 5.63, 2.34], [1.31, 3.12, 5.29], [6.45, 6.39, 10.65], [8.18, 2.84, 3.2], [6.2, 9.26, 0.64], [2.77, 7.9, 2.81], [10.73, 6.3, 1.13], [4.71, 1.8, 0.81], [10.04, 2.36, 0.09], [7.54, 5.34, 7.94], [10.27, 5.96, 7.32], [6.47, 3.24, 5.61], [3.18, 10.67, 3.5], [7.38, 10.41, 9.4], [1.66, 5.76, 10.31], [10.46, 5.94, 4.04], [5.89, 1.34, 3.61], [7.65, 8.93, 6.0], [10.82, 8.56, 3.69], [5.28, 4.03, 2.47], [3.03, 5.9, 7.73], [1.12, 9.02, 0.8], [5.37, 6.83, 2.86], [8.84, 8.29, 0.88], [3.48, 7.56, 0.32], [3.69, 10.25, 0.53], [6.55, 7.92, 8.21], [3.88, 1.56, 5.75], [9.28, 7.95, 9.21], [6.56, 0.52, 6.21], [8.71, 0.18, 3.41], [5.13, 3.97, 7.93], [9.46, 0.6, 5.94], [5.81, 9.46, 3.43], [9.59, 10.83, 0.88], [10.4, 0.12, 9.26], [7.7, 6.07, 5.3], [7.24, 0.84, 0.71], [4.54, 4.64, 10.66], [10.6, 3.49, 2.57], [0.88, 8.43, 9.17], [2.39, 2.41, 8.23], [2.04, 10.81, 9.16], [8.29, 8.41, 3.41], [9.57, 4.97, 9.81], [2.5, 5.13, 2.5], [3.79, 8.33, 8.89], [0.84, 0.57, 2.91], [4.31, 9.83, 6.55], [2.22, 7.33, 5.43], [10.68, 2.84, 8.25], [9.23, 3.46, 6.02], [5.09, 0.66, 8.63], [1.95, 2.31, 0.47]], "Sn": [[9.18, 4.14, 7.98], [9.63, 7.23, 2.52], [2.54, 9.14, 10.23]], "Zn": [[1.27, 3.87, 3.39]]}}, "density": {"method": "The volume that VASP's r²SCAN+rVV10 gave after the learned potential's quench.", "known_error": "It was 4% from the measured density (root mean square) in 45 oxide glasses and dense films.", "g_per_cm3": 6.92}, "thermal_conductivity": {"method": "Calculated by the harmonic theory of Allen and Feldman, in r²SCAN+rVV10 without spin, by our plane-wave PAW DFT code. That relaxed the cell's atoms again at its volume, to 0.003 eV/Å, and found its force constants by perturbation theory, at 500 eV and Γ. They were interpolated to 4×4×4 wavevectors, with the long-ranged forces of the Born charges. A mode's diffusivity sums its couplings to the others by the heat flux, and we gave that sum's delta function a Gaussian's standard deviation of 0.98 meV, which is four spacings of the lower half of the modes. The modes have Bose–Einstein statistics, and the structure is frozen at every temperature. Anharmonicity, the long free paths of sound waves, any electrons' heat and a film's interfaces are left out.", "known_error": "It usually reads low, and it failed its check on films. For about 55 bulk oxide glasses at room temperature, it gave a median 0.8 of the measured value, and 0.65 to 1.1 for eight in ten. About a quarter of those were measured as diffusivities, which we multiplied by our own heat capacities. For 19 oxide and nitride films the median was 0.8 too, but that range was 0.5 to 1.6, and it predicted the changes between one laboratory's films no better than assuming none. In–Zn and In–Ga–Zn oxides read 0.45 to 0.75, and no oxide of Hf or Zr could be checked. Other temperatures are nearly unchecked, and the cold values can be much lower still, as Si₃N₄'s was at 100 K.", "cautions": ["Some of these results are doubtful; see the notes after them."], "at_300_k_w_per_m_k": 0.839, "along_x_y_and_z_at_300_k_w_per_m_k": [0.785, 0.88, 0.851], "by_temperature_w_per_m_k": {"100 K": 0.465, "150 K": 0.618, "200 K": 0.721, "250 K": 0.791, "300 K": 0.839, "400 K": 0.895, "500 K": 0.925, "600 K": 0.942}, "notes_on_the_results": {"cautions": ["In this cell, the Bragg reflections are near or over our limit for a glass, so there may be some crystalline order."]}}, "dielectric_response": {"method": "Perturbation theory in r²SCAN+rVV10 by our DFT code, on a shifted 2×2×2 mesh, with the ions' part from the harmonic modes at Γ. One soft mode can dominate that part in a cell.", "known_error": "These weren't themselves checked against measurements. In 356 oxide cells both constants were a median 2% above those of a method in VASP, whose static constant erred by about 25% against measured oxides. That one was 1.6 to 1.8 times too high for five of nine films with much La or Zr, and only 0.4 to 0.6 of the four highest measured constants, those of Nb₂O₅, SrTa₂O₆, LaLuO₃ and a bismuth borate.", "electronic_dielectric_constant": 4.54, "static_dielectric_constant": 15.1, "mean_born_charges_e": {"In": 3.28, "O": -2.17, "Sn": 4.04, "Zn": 2.25}}, "notes_on_the_results": {"remarks": ["1 of the 6 melts showed Bragg peaks at first, and ended amorphous only when cooled again, faster."]}, "run_times": ["r²SCAN+rVV10 relaxation, perturbation theory with a field and Allen–Feldman sums in our DFT code (101 atoms): 730 s on 16 vCPUs (AMD EPYC)."]}